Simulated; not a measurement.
{"formula": "Cr2Pd9Cu", "space_group": "P4/mmm", "property": "magnetocrystalline anisotropy and orbital moments", "method": {"name": "r²SCAN with spin–orbit coupling, in the projected form, by second variation, summed by tetrahedra", "program": "dft", "known_error": "On 20 ferromagnetic metals in our tests, given their measured structures and orders, it had the measured easy direction for 16 and the anisotropy constant within a factor of two for 10, but another order can reverse its sign. r²SCAN has no unique form for spins that can tilt. On 60 random magnets with small cells, in the DFT code but with smearing, older PAW data and coarser k-meshes, the spin–orbit part in its multicollinear form, which we trust less, differed from the projected form's by a median of 21%, and had the other sign for 6. In the projected form, second variation came within 10% of self-consistent runs for 56 of the 58 of those that had both."}, "notes": ["The anisotropy is for 0 K, and includes the dipolar energy. We haven't tested the orbital moments against measurements.", "The remaining notes are on the crystal's structure and ground state.", "r²SCAN puts the magnetic metals Cr, Fe and Co too low in energy beside many of their compounds, so one that has been made can seem unstable, most of all where that element is among its competing phases.", "r²SCAN can give a metal moments that are too large, or that the real one lacks, and can choose the wrong order."], "structure": {"cell": {"a": 3.879, "c": 11.602}, "sites": [["Cr", "2g", 0, 0, 0.3308], ["Pd", "1c", 0.5, 0.5, 0], ["Pd", "2e", 0, 0.5, 0.5], ["Pd", "2h", 0.5, 0.5, 0.3321], ["Pd", "4i", 0, 0.5, 0.1643], ["Cu", "1a", 0, 0, 0]], "relaxed_in": "r²SCAN", "starting_structure": "a calculated one from the Alexandria database"}, "values": {"anisotropy_constant_MJ_per_m3": -0.55, "anisotropy_energy_meV_per_magnetic_atom": -0.3, "easy_plane_at_right_angles_to": "c", "direction_is_clear_of_the_k_point_error": true, "orbital_moments_μB": {"spins along c": {"Cr": 0.023}, "spins along a": {"Cr": 0.029}}}, "ground_state": {"method": "r²SCAN", "program": "dft", "energy_above_hull_meV_per_atom": 6, "magnetic_order": "antiferromagnetic"}, "notes_on_the_results": {"notes": ["In the calculated order, spins are opposed in all of the Cr–Cr pairs at 3.88 Å and in all at 3.93 Å. The real crystal's pattern can be another.", "Spin–orbit coupling is added to the collinear state by second variation. In r²SCAN the spin moments within atomic spheres are Cr ±3.38 μB.", "The spins lie in the plane at right angles to c. Along c they cost 0.301 meV per magnetic atom more, so K = −0.55 MJ/m³, to within about 0.10 from the k-points and how they are summed.", "In meV per magnetic atom, the energy along a less that along c is made of −0.205 from spin–orbit coupling in second variation with smearing, −0.108 from removing the smearing and +0.011 from the dipolar fields between the atoms (without a sample's shape). Half the change in each element's spin–orbit energy is Cr +0.044, Pd −0.237, Cu −0.025. That splits what two elements cause together equally between them, and would add up to the first part if second order were exact. The shares leave out what removing the smearing adds, so they are at best a rough guide to which element causes the anisotropy.", "Orbital moments are means over a site's atoms, projected on orthogonalised (Löwdin) atomic orbitals, in second variation, and positive where parallel to the atom's spin.", "The dipolar part is summed over the spin density of the run without spin–orbit coupling. It leaves out each atom's field on itself, taking an atom to be all the points that lie nearest to it.", "In its projected form, r²SCAN sees the spin density only along the direction that is being tested, so a tilt of the spins away from that direction has no exchange field.", "The finest k-mesh has 3,456 points. The directions' energies are summed on it by tetrahedra, which have no smearing but converge more slowly with the k-mesh. The density, the spin and orbital moments and the elements' shares have a Gaussian smearing of 0.1 eV. The PAW data and the cutoff, of 528 eV, are the defaults of the DFT code."]}, "run_times": {"this_property": ["r²SCAN single point (24 atoms, 128 k-points, spin-polarised): 78 s on 8 vCPUs (Intel Xeon).", "NumPy and SciPy, dipolar sum over the spin density: 14 s on 8 vCPUs (Intel Xeon).", "r²SCAN single point with force-theorem magnetic anisotropy, continued from the converged state, 3 runs (24 atoms, 128 k-points, spin-polarised): from 2.9 min to 18 min (3,456-point k-mesh for the non-self-consistent bands) on 8 vCPUs (Intel Xeon), summing to 33 min.", "Together these used 4.6 vCPU-hours."]}}